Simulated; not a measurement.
{"formula": "MnGeP2", "space_group": "I-42d", "property": "the paramagnet's gap, local moments and mass enhancement, from its d electrons' repulsion", "method": {"name": "DFT+DMFT, starting from the crystal as relaxed in r²SCAN", "program": "w2dynamics 1.1.5; Quantum ESPRESSO 7.5; TRIQS 4.0.2", "settings": {"double_counting": "following", "bands": "pbesol", "kelvin": 600, "anion_u": true}, "run_in": "PBEsol+DMFT at 600 K", "by_quantity": ["band gap: PBEsol+DMFT at 600 K, paramagnetic"], "in_general": "Dynamical mean-field theory solves open d shells' density–density repulsion by quantum Monte Carlo, without magnetic order, spin–orbit coupling or correlations between atoms. It starts from DFT, with a fixed U lowering anions' p levels. U is from linear response (±0.5 eV), and J 70% of the atom's. Gaps are mostly within 1 eV of measurement (Fe₂O₃'s is nearly doubled), γ within about threefold. Some Mott insulators stay metallic. This calculation starts from PBEsol's bands. In our tests its gaps on r²SCAN's and PBEsol's bands differed by up to about 0.8 eV, either way. On r²SCAN's its γ was lower in 9 of 10 metals, typically by 15%, and so further below measurement in 8. On r²SCAN's bands over a third of the high-spin oxides of Mn, Fe and Co didn't settle, and so got no values. On PBEsol's, the fluoride MnF₂'s gap is 2 to 4 eV too narrow. Quantum ESPRESSO gives the bands and U. TRIQS gives the orbitals and lattice sums, and w2dynamics the Monte Carlo, which TRIQS repeats. Our own scripts run the loop, fit the self-energy, and derive gaps, masses and γ.", "caveats": ["A broad band may give none, though it holds many states. The gap is found from a self-energy that is continued from imaginary frequencies, so gaps that differ by under about 0.4 eV may differ only by noise.", "Hund's coupling, the double counting and the use of a U on anions were chosen here to suit measured gaps, masses and heat capacities, perhaps including this crystal's."]}, "notes": ["DFT+DMFT of the paramagnet at 600 K, by w2dynamics and TRIQS on Quantum ESPRESSO's PBEsol bands without spin. The p levels are lowered by a fixed U, from linear response in other compounds: 2 eV on P. The d shells have U from linear response and J at 70% of the free atom's: 5.7 and 0.76 eV for Mn."], "structure": {"cell": {"a": 5.578, "c": 10.585}, "sites": [["Mn", "4a", 0, 0, 0], ["Ge", "4b", 0, 0, 0.5], ["P", "8d", 0.2631, 0.25, 0.125]], "relaxed_in": "r²SCAN", "starting_structure": "a calculated one from the Alexandria database"}, "values": {"paramagnet's_state_by_DMFT_(insulator_semimetal_bad_metal_damped_metal_or_Fermi_liquid)": "insulator", "paramagnet's_gap_by_DMFT_in_eV": 0.9, "magnetic_ions'_share_of_the_states_at_the_poorer_edge_of_the_gap_by_DMFT_taken_as_0_if_there_is_no_gap_or_a_wide_band_sets_it_in_%": 21, "mass_enhancement_by_DMFT": null, "electronic_heat_capacity_coefficient_γ_by_DMFT_per_formula_unit_in_mJ/(mol_K²)": null, "paramagnet's_largest_lasting_local_moment_along_one_axis_by_DMFT_in_μB": 4.6, "largest_instantaneous_local_moment_along_one_axis_by_DMFT_in_μB": 4.61}, "notes_on_the_results": {"notes": ["The paramagnet is an insulator, with a gap of 0.9 eV, where the bands have none. In their nearest 0.5 eV, the main bodies of states are 21% Mn d on the filled side and 27% Mn d on the empty one. They begin 0.2 eV further apart than the gap's edges, so the few states that set it may be of another kind.", "Mn's d shell holds 5.15 electrons with its share of the bonds (5.91 in the bands), and that number fluctuates by ±0.55. Electrons in each orbital, lowest level first (x lies along a, and z at right angles to a and b): e (dx²−y²) 1.00; e (dz²) 0.99; t₂ (dxy) 1.07; t₂ (dxz and dyz) 1.05 × 2.", "Mn's moment is 4.61 μB at any instant, as a root mean square along one axis, and 4.56 μB of that lasts rather than being screened. Its d states peak at about −2.9 and +2.2 eV from the middle of the gap. Peaks that lie over 1 eV away are rough, and may merge. A broad band may give none, though it holds many states. The gap is found from a self-energy that is continued from imaginary frequencies, so gaps that differ by under about 0.4 eV may differ only by noise."], "on_the_method": {"caveats": ["In their nearest 0.5 eV, the main bodies of states are 21% Mn d on the filled side and 27% Mn d on the empty one. They begin 0.2 eV further apart than the gap's edges, so the few states that set it may be of another kind."]}}, "run_times": {"this_calculation": ["Quantum ESPRESSO, DFPT@PBEsol linear-response Hubbard U with its ground state (8 atoms, 1 perturbed atom, coarse k- and q-meshes): 7.8 min on 16 vCPUs (AMD EPYC)."]}}